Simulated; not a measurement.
{"step": "Ta(CH3)3Cl2* → Ta(CH3)2Cl2* + CH3*", "covered_by": "Ta*, 25 in the cell, or 17.9 a nm²", "face": "Al₃Ta(110)", "about": "Part of a network of reactions for the thermal atomic layer deposition of Al3Ta on itself. The slab was cut from the crystal at rev-vdW-DF2's lattice (a = 3.846, c = 8.550 Å), and is 8.1 Å thick, with its lowest 57% of atoms held and Al outermost. In rev-vdW-DF2 it had the lowest surface energy of 23 endings of 9 low-index faces that aren't polar, each in its smallest cell, at chemical potentials midway between those of the film's equilibria with its two neighbouring solids. In rev-vdW-DF2's tests of this slab with Cl, CO and an adatom, a finer k-mesh than the energies' moved an energy of adsorption by up to 0.01 eV (0.7%), a wider cell (where the site was the same) by 0.01 eV (0.6%), and more held layers by 0.04 eV (2.3%), where the percentages are of those energies' mean size.", "method": "Plane-wave PAW DFT in our DFT code. rev-vdW-DF2 made the structures and vibrations, from starts that learned potentials proposed, and r²SCAN+rVV10, optB88-vdW and RPBE are single points on those structures. optB88-vdW is close kin to rev-vdW-DF2, so their agreement shows little. RPBE has no dispersion, so it binds large fragments too weakly, to the slab and to each other. A star marks what is adsorbed. Energies are electronic, with no zero-point energy unless they say so. PET-MAD ran with D3 dispersion. The slab is Al66Ta18, with its lowest 48 atoms held, in a cell of 1.40 nm² by 27.5 Å, with a dipole correction. Its k-mesh is 2×2 shifted for structures and 3×3 for energies, which are extrapolated from a Gaussian smearing of 0.2 eV. Each energy had a search for lower electronic states. rev-vdW-DF2's also tested for a magnet, and the other methods have spin only where it found one. In a bond or a structure the slab's atoms are marked (s) and the layer's (l), and z is from the slab's highest atom under the layer alone. Atoms count as bonded within 1.22 times the sum of their covalent radii plus 0.1 Å, and hollows of different stacking aren't told apart. Wavenumbers are with the slab held still, so by the reduced mass the stretch of a bond to one of its atoms is too low, by up to about half where that atom is much the lighter. The layer is held still too, so the stretch of a heavy atom's bond to one of its light atoms can be several times too low. The layer serves as the surface. Its atoms stay near their places in the lowest arrangement found in which all touch the slab, and none of the slab's moves by over about 1.8 Å. Each energy is taken against that layer alone. Whatever the equation names is added to the whole layer. Whether such a layer would form, or last at a process's temperature, isn't tested here. Each reactant and product is at its lowest found, in a cell of its own with the whole layer.", "the_layer_alone_in_rev-vdW-DF2": {"copies_by_their_bonds": {"Ta to 1 Al": 11, "Ta to 4 Al and 1 Ta": 6, "Ta to 5 Al": 6, "Ta to 2 Al": 2}, "contacts_of_bonding_length_between_copies": {"Ta–Ta": 77}, "it_rebuilds_the_face": "It moves atoms of the slab by up to about 1.1 Å."}, "search": "The learned potential PET-MAD began 18 scans and 40 guesses with the bonds half made, and refined the lowest. DFT tried 2 of its lowest paths, and a lower one may exist. Moves between sites are taken to be faster than the step.", "known_errors": ["Against 15 barriers of small molecules on Ru, Rh, Ir and NiAl, derived from measurements (three are those of functionals that match molecular beams, one of them RPBE), the mean absolute error was 0.41 eV (46% of the mean size) in rev-vdW-DF2, 0.50 (55%) in r²SCAN+rVV10, 0.35 (39%) in optB88-vdW and 0.16 (18%) in RPBE. On average rev-vdW-DF2 put the 7 from the gas 0.56 eV (77%) too low, the 5 splittings on the surface 0.29 eV (31%) too low and the 3 recombinations 0.28 eV (22%) too high. In rev-vdW-DF2, 29 differences between them of over 0.2 eV (0.87 on average) were 58% off, and 86% had the right sign. So rev-vdW-DF2 missed our pass mark (0.2 eV and 25%, with differences under 50% off and 85% right in sign). RPBE met it. Trends between faces are barely tested. No measured case had a halogen, a precursor or a large ligand, or was on Mo or a silicide.", "In all 26 whole reactions that were checked against tabulated enthalpies (of metal halides, carbonyls and RuO₄), all four methods put the way from the gaseous precursor to the film too far uphill, by a mean 1.6 to 1.9 eV a molecule (47% to 57% of the mean size). Their spread doesn't show this error, and how it's shared among the steps is unknown.", "That check is of clean faces. Among spectators only two values were checked, water's binding among O on Ru and CO's barrier to burning among O on Rh (with 0.44 of a layer, against the measured 0.5), and the mean absolute error was 0.18 eV (20% of the mean size) in rev-vdW-DF2, 0.33 (37%) in r²SCAN+rVV10, 0.18 (21%) in optB88-vdW and 0.27 (30%) in RPBE. These are too few for a pass.", "A lower arrangement may exist. A fragment that is no step's reactant has seldom had such a start.", "Of 161 random states and tops on covered faces, a search twice as long from another seed found one lower by over 0.1 eV for 29 (18%), by 1.12 eV at most, and only a higher one for 25. It found one for 1 of the 2 that had none.", "In 14 random cases with no spin in the narrower cells, VASP's r²SCAN+rVV10 gave the saddles' heights over their two ends within 0.008 eV of this program's on average (1.0% of their mean size), and 0.04 eV at worst."], "outcome": "The top is a saddle that was converged on DFT's forces, with a negative curvature along its mode. DFT relaxations from its two sides gave the structures before and after it. Those could stop at 0.05 eV/Å, so either may be a shelf and no true minimum.", "top_above_the_reactants_eV": {"covered": {"rev-vdW-DF2": 0.34, "r²SCAN+rVV10": 0.32, "optB88-vdW": 0.36, "RPBE": 0.32, "range": "0.04 eV, 12% of their mean size (0.04 eV without RPBE)"}, "clean": {"rev-vdW-DF2": 0.34, "r²SCAN+rVV10": 0.39, "optB88-vdW": 0.38, "RPBE": 0.87}}, "top_above_the_free_molecule_eV": {"covered": {"rev-vdW-DF2": -5.17, "r²SCAN+rVV10": -5.98, "optB88-vdW": -4.99, "RPBE": -3.17, "range": "2.81 eV, 58% of their mean size (0.99 eV without RPBE)", "signs": "agree"}, "clean": {"rev-vdW-DF2": -0.23, "r²SCAN+rVV10": -0.17, "optB88-vdW": -0.28, "RPBE": 1.06}}, "rise_of_the_top_from_the_clean_face_eV": {"rev-vdW-DF2": -4.94, "r²SCAN+rVV10": -5.81, "optB88-vdW": -4.7, "RPBE": -4.23, "range": "1.58 eV, 32% of their mean size (1.11 eV without RPBE)", "signs": "agree"}, "rates": {"about": "By transition-state theory, at kT/h over the highest in free energy of the top and the two sides, with no tunnelling, diffusion or count of equivalent paths. Where two fragments meet, a constant is per site, and is to be multiplied by both coverages. The adsorbate's atoms vibrate harmonically on a rigid slab, with imaginary modes and those under 50 cm⁻¹ raised to that, which understates the entropy of what is loosely bound. They leave out the layer's own vibrations and the entropy of its arrangements. The products apart have no energy here, so no rise to them is counted.", "°C": [200, 300, 400], "forward": {"rev-vdW-DF2_zero_point_change_to_the_top_eV": -0.01, "rev-vdW-DF2_prefactor_over_the_top_at_300_°C_per_s": "3.0e+12", "log10_rate_constant_per_s": {"rev-vdW-DF2": [9.0, 9.6, 10.1], "r²SCAN+rVV10": [9.2, 9.8, 10.2], "optB88-vdW": [8.8, 9.5, 9.9], "RPBE": [9.2, 9.8, 10.2], "range": [0.4, 0.3, 0.3], "range_without_RPBE": [0.4, 0.3, 0.3]}}, "from_the_gas": {"about": "Of an ideal gas that is trapped at every collision, and then either leaves or takes this step, on 15 sites a nm².", "collisions_per_site_and_s_at_10_Pa": [4700.0, 4300.0, 3900.0], "log10_chance_per_collision": {"rev-vdW-DF2": [0.0, 0.0, 0.0], "r²SCAN+rVV10": [0.0, 0.0, 0.0], "optB88-vdW": [0.0, 0.0, 0.0], "RPBE": [0.0, 0.0, 0.0], "range": [0.0, 0.0, 0.0], "range_without_RPBE": [0.0, 0.0, 0.0]}}}, "in_rev-vdW-DF2": {"apart": {"Ta(CH3)3Cl2*": "Ta to 5 Ta; C to 2 Ta; H to 1 Ta (×2); C to 1 Ta; Cl to 2 Ta (×2)", "CH3*": "C to 2 Ta"}, "along_the_path": {"before": {"eV_against_the_top_on_the_structures_mesh": -0.12, "parting_Ta1–C2_Å": 2.49, "bonded": "Ta to 4 Ta; C to 2 Ta (×2); H to 1 Ta (×2); Cl to 2 Ta (×2)"}, "top": {"eV_against_the_top_on_the_structures_mesh": 0.0, "parting_Ta1–C2_Å": 3.06, "bonded": "Ta to 4 Ta; C to 2 Ta (×2); H to 1 Ta (×2); Cl to 2 Ta (×2)"}, "after": {"eV_against_the_top_on_the_structures_mesh": -0.76, "parting_Ta1–C2_Å": 4.0, "bonded": "Ta to 7 Ta; C to 2 Ta (×2); H to 1 Ta (×3); Cl to 2 Ta (×2)"}}, "at_the_top": {"bonds_to_the_slab_Å": {"Ta1–Ta(l)": [2.65, 2.74, 3.0, 3.22], "C2–Ta(l)": [2.36, 2.38], "H5–Ta(l)": [2.11], "C6–Ta(l)": [2.36, 2.46], "H9–Ta(l)": [2.02], "Cl14–Ta(l)": [2.49, 2.76], "Cl15–Ta(l)": [2.47, 2.64]}, "own_bonds_Å": {"C2–H5": 1.15, "Ta1–C6": 2.48, "Ta1–H7": 2.15, "C6–H9": 1.17, "Ta1–C10": 2.26, "Ta1–Cl14": 2.67, "Ta1–Cl15": 2.79}, "bader_charge_e": -1.89, "bader_charges_e": {"Ta1": 1.17, "C2": -0.59, "C6": -0.62, "C10": -0.43, "Cl14": -0.67, "Cl15": -0.66}, "work_function_eV": {"the_layer_alone": 4.11, "with_it": 4.17}, "wavenumbers_cm-1": "50i 55 76 86 108 110 149 168 177 179 222 249 261 276 295 316 345 353 385 388 445 501 554 561 650 686 835 1164 1242 1258 1280 1333 1381 1400 1407 1486 2210 2475 2659 2874 2896 2932 2959 2975 3029", "structure_Å": "Ta1 0.00 0.00 3.35; C2 -1.57 -2.60 3.72; H3 -1.62 -1.95 4.60; H4 -0.91 -3.45 3.96; H5 -2.58 -3.12 3.72; C6 1.52 -1.92 3.75; H7 1.51 -1.05 4.47; H8 1.17 -2.76 4.38; H9 2.68 -2.07 3.84; C10 -0.42 -0.20 5.56; H11 0.01 0.63 6.14; H12 -1.52 -0.15 5.71; H13 -0.08 -1.14 6.02; Cl14 1.72 1.87 4.15; Cl15 -1.52 2.22 4.09; Ta(l) 0.08 2.38 1.99; Ta(l) 1.38 0.04 0.44; Ta(l) -1.29 0.00 0.64; Ta(l) 0.01 -2.27 1.97; Ta(l) -3.00 -2.14 1.90; Ta(l) 3.07 -2.12 1.85; Ta(l) 2.79 2.21 1.92; Ta(l) -2.69 2.16 1.92"}}, "notes": ["Ta(CH3)3Cl2* is bound differently on the clean face (Cl to 1 Al), so the two faces' values are of unlike states.", "On the clean face, the reactants are still whole on both sides of the saddle, so it only changes how they're bound. ", "Past the top further bonds part, to give Ta(CH3)2Cl* + CH3* + Cl*, so the path doesn't end at the equation's products."], "doubts": ["Some of these results are doubtful; see the notes after them."], "notes_on_the_results": {"doubts": ["On PET-MAD 78 of 112 starts of Ta(CH3)3Cl2* broke up, so it may split as it lands. Its state is only the lowest that stayed whole."]}, "run_times": ["a search for a fragment's layers with the learned potential PET-MAD (114 atoms): 4,065 s on 16 vCPUs (AMD EPYC).", "anneals by molecular dynamics, and relaxations with a learned potential, and not DFT (109 atoms): 120 s on one shared H100.", "relaxations with a learned potential, and not DFT (109 atoms): 1 s on one shared H100.", "rev-vdW-DF2 relaxation of a slab in our DFT code, 2 runs (109 atoms): 298 to 478 s each on 16 vCPUs (AMD EPYC, Intel Xeon).", "rev-vdW-DF2 single point on a slab in our DFT code, with a search for lower electronic states, 4 runs (109 to 124 atoms): 120 to 1,180 s each on 16 vCPUs (AMD EPYC, Intel Xeon).", "a search for a fragment's poses with the learned potential PET-MAD (124 atoms): 2,154 s on 16 vCPUs (Intel Xeon).", "a search for a step's saddles with the learned potential PET-MAD (124 atoms): 2,641 s on 16 vCPUs (Intel Xeon).", "rev-vdW-DF2 search for a saddle and its ends in our DFT code, with the learned potential PET-MAD choosing the steps (124 atoms): 4,773 s on 16 vCPUs (Intel Xeon).", "r²SCAN+rVV10 single point on a slab in our DFT code, with a search for lower electronic states, 2 runs (109 to 124 atoms): 425 to 970 s each on 16 vCPUs (AMD EPYC, Intel Xeon).", "optB88-vdW single point on a slab in our DFT code, with a search for lower electronic states, 2 runs (109 to 124 atoms): 207 to 322 s each on 16 vCPUs (Intel Xeon).", "RPBE single point on a slab in our DFT code, with a search for lower electronic states, 2 runs (109 to 124 atoms): 148 to 157 s each on 16 vCPUs (Intel Xeon).", "rev-vdW-DF2 force constants of an adsorbate by finite differences in our DFT code, 3 runs (124 atoms): 792 to 2,031 s each on 16 vCPUs (AMD EPYC, Intel Xeon)."]}